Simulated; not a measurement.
{"material": "amorphous HfSiO₄", "defect": "Bi in place of Hf", "method": "These results are calculated by density functional theory, in the hybrid HSE06 unless a key names another functional. The film is modelled by 6 periodic cells, with no surface, which were chosen from 8 for a low energy, a wide gap and few dangling bonds. First the learned potential PET-MAD-S 1.6 quenched them from the melt at about 70 K/ps, with springs to keep hot anions from pairing. r²SCAN then aged each by keeping whichever of over 100 local disturbances lowered it, and r²SCAN+rVV10 relaxed it to zero stress. Plain r²SCAN then relaxed its atoms once more. Each site is a random Hf atom of a cell. The film only relaxes about the defect, and isn't melted or annealed with it, so an impurity that was there during growth may be bonded otherwise. Our plane-wave PAW DFT code relaxed each charge at fixed volume and spin, first in r²SCAN (500 eV) from distorted starts and from the neighbouring charges' structures, and then in HSE06 (450 eV) from the best of those, at Γ. Spin–orbit coupling and zero-point motion are left out. Charged cells have Kumagai and Oba's correction, and vertical levels that of Gake et al., both in our own code, with the film's dielectric constants from perturbation theory in r²SCAN, at Γ in one to three of its cells.", "known_error": "In our tests, mostly on vacancies, H and main-group guests in oxides and nitrides, a site's thermodynamic level in HSE06 moved by 0.05 eV in VASP at the same structures (root mean square), by 0.2 in a cell four times as large, and by 0.2 with 60% more starts, which moved a mean of six sites by 0.1. Most hardly moved, and a few by 1 eV or more. Those starts moved HSE06's vertical levels by 0.4 eV, and formation energies in both HSE06 and r²SCAN by 0.2, apart from two sites in Si₃N₄. Where we compared them, HSE06's gaps of such cells lay from about 1.5 eV under measured ones (SiO₂ and AlN) to about 1 over (Nb₂O₅), so whether a level near an edge is in a real film's gap isn't settled.", "check_against_measurements": "In HSE06, eleven vertical levels in amorphous oxides were 0.9 eV from measured absorption, photoemission and detrapping energies (root mean square), which misses our bar of 0.6, though an absorption also has the attraction that these leave out. The error in a change was 1.2 eV, against 2.1 for predicting none. HSE06's thermodynamic levels in two silicate glasses failed against redox potentials in melts: under 80% of pairs were in order, and changes were worse than predicting none. A melt compensates each charge and these cells don't, and the errors follow the defect's charge, by about 1 eV for each unit.", "definitions": "A level is the Fermi level at which two relaxed charges are equal in energy, whatever barrier lies between them. A vertical level keeps the atoms of its first charge, and has no attraction between electron and hole. Each method's edges are its own highest filled and lowest empty levels of the same cell with nothing added. They can be tail states, and they and the film's own traps can lie on the miscoordinated atoms that a fast quench leaves. U is the level at which a charge gains an electron less that at which it loses one. It is given only at sites where every carrier is on or beside the defect, and the spin on the Bi changes in both steps with no bond between anions made or broken, so its mean needn't be the difference of the mean levels. A carrier counts as spread if under about half of it lies in a sphere of 15 atoms' volume. So small a cell can't hold a shallow, hydrogen-like state. A state with no unpaired electron is spin-restricted. Each method has its own state of each charge, which is the lowest that it found, except that one with a spread carrier has to be 0.7 eV lower to count, and one with a carrier trapped elsewhere 0.5 eV. Charges that weren't tried can be lower, as the film itself can trap further carriers. A bond is any contact within 0.45 Å of the covalent radii's sum that no third atom bridges at over 80°. Formation energies have the Fermi level at the method's own valence edge, and exchange atoms with rhombohedral Bi and hcp Hf. They leave out what the glass itself gained, where undoing the defect shows a gain. If the Bi held all the change, its formal valence would be the charge plus 4. An atom's spin or share is that in its Voronoi cell.", "charges_tried": ["+1", "0", "−1", "−2"], "site": "6 of 6", "place_angstrom": [8.78, 1.14, 3.91], "bonds_of_the_Hf_that_was_there_in_r2scan": "O at 2.06, O at 2.06, O at 2.09, O at 2.13, O at 2.23, O at 2.29, O at 2.47 Å", "the_host_cells_atoms_by_number_of_bonds_in_r2scan": {"Hf": {"5": 3, "6": 12, "7": 3}, "O": {"2": 36, "3": 36}, "Si": {"4": 18}}, "structure_before_relaxing_made_from_the_r2scan_host": {"lattice_angstrom": [[11.503, -0.005, 0.246], [-0.005, 11.708, -0.087], [0.246, -0.087, 11.244]], "positions_angstrom": {"Hf1": [4.73, 9.12, 5.4], "Hf2": [11.22, 11.03, 1.56], "Hf3": [3.26, 10.63, 8.06], "Hf4": [6.1, 2.56, 10.02], "Hf5": [11.15, 4.14, 5.41], "Hf6": [0.31, 0.24, 9.45], "Hf7": [7.0, 9.18, 3.42], "Hf8": [7.96, 3.81, 1.02], "Hf9": [5.01, 0.48, 4.88], "Hf10": [8.44, 10.36, 5.98], "Hf11": [10.75, 2.57, 1.66], "Hf12": [3.76, 6.9, 3.51], "Hf13": [0.2, 5.58, 2.58], "Hf14": [6.19, 4.19, 4.73], "Hf15": [1.15, 3.53, 7.86], "Hf16": [9.31, 4.44, 9.1], "Hf17": [2.84, 3.65, 4.81], "O18": [5.08, 11.12, 8.54], "O19": [7.39, 2.62, 5.31], "O20": [8.07, 10.08, 10.47], "O21": [9.92, 3.2, 11.4], "O22": [4.56, 1.51, 2.3], "O23": [4.51, 2.45, 4.93], "O24": [8.38, 10.76, 4.04], "O25": [1.13, 10.72, 4.95], "O26": [1.14, 11.14, 7.56], "O27": [5.47, 7.88, 3.83], "O28": [8.85, 7.53, 6.06], "O29": [4.18, 7.17, 1.52], "O30": [2.45, 2.82, 10.64], "O31": [10.13, 10.99, 9.15], "O32": [10.37, 10.15, 6.42], "O33": [10.85, 6.95, 7.58], "O34": [1.98, 6.53, 2.33], "O35": [0.61, 4.25, 0.92], "O36": [5.68, 4.45, 6.58], "O37": [0.27, 2.0, 8.65], "O38": [9.81, 2.66, 5.28], "O39": [4.0, 8.75, 7.37], "O40": [4.64, 1.43, 10.72], "O41": [2.02, 6.72, 7.61], "O42": [6.63, 2.12, 0.71], "O43": [2.31, 2.56, 3.18], "O44": [0.53, 8.11, 9.31], "O45": [8.84, 2.58, 2.45], "O46": [6.76, 9.24, 5.72], "O47": [8.51, 5.93, 8.13], "O48": [2.34, 0.88, 1.07], "O49": [6.34, 3.58, 2.67], "O50": [1.36, 5.11, 4.4], "O51": [9.48, 10.23, 1.32], "O52": [10.56, 0.79, 2.93], "O53": [6.78, 1.02, 3.3], "O54": [6.97, 9.44, 1.51], "O55": [10.72, 6.71, 1.57], "O56": [3.85, 10.98, 6.02], "O57": [3.78, 7.14, 5.62], "O58": [7.65, 5.52, 4.67], "O59": [10.01, 5.72, 10.44], "O60": [7.64, 3.94, 10.27], "O61": [2.98, 5.41, 11.24], "O62": [4.44, 6.16, 8.07], "O63": [8.8, 0.68, 6.1], "O64": [1.87, 8.01, 0.22], "O65": [6.29, 0.24, 6.39], "O66": [1.07, 8.8, 6.71], "O67": [2.98, 0.01, 3.55], "O68": [2.47, 0.39, 9.62], "O69": [3.12, 4.03, 7.05], "O70": [11.27, 0.98, 0.4], "O71": [0.74, 10.19, 10.8], "O72": [3.01, 9.03, 3.99], "O73": [6.84, 1.36, 8.74], "O74": [4.89, 3.74, 9.03], "O75": [7.73, 10.74, 7.99], "O76": [4.26, 5.01, 4.05], "O77": [1.16, 2.95, 5.82], "O78": [8.34, 5.67, 1.42], "O79": [8.46, 7.83, 3.58], "O80": [10.28, 5.95, 4.47], "O81": [1.17, 4.69, 9.47], "O82": [10.96, 4.36, 7.49], "O83": [5.42, 10.47, 3.91], "O84": [8.8, 7.98, 0.19], "O85": [8.98, 8.61, 8.41], "O86": [11.08, 3.72, 3.33], "O87": [8.7, 2.96, 7.78], "O88": [1.09, 10.15, 2.43], "O89": [2.82, 9.36, 9.46], "Si90": [2.98, 1.28, 2.51], "Si91": [8.6, 2.3, 6.36], "Si92": [3.53, 7.18, 7.22], "Si93": [1.56, 8.88, 10.3], "Si94": [0.46, 10.25, 6.33], "Si95": [6.07, 2.03, 2.23], "Si96": [6.41, 0.03, 7.99], "Si97": [2.75, 6.85, 0.89], "Si98": [9.26, 7.24, 7.6], "Si99": [3.07, 1.34, 10.81], "Si100": [0.71, 7.64, 7.78], "Si101": [1.84, 4.31, 10.87], "Si102": [9.43, 6.55, 0.59], "Si103": [4.55, 4.57, 7.71], "Si104": [8.79, 6.67, 4.64], "Si105": [8.82, 10.08, 9.07], "Si106": [8.27, 9.43, 0.6], "Si107": [2.06, 10.32, 3.7], "Bi108": [8.78, 1.14, 3.91]}}, "gap_in_hse06_ev": 5.85, "gap_in_r2scan_ev": 4.68, "levels": [{"charges": "+1/0", "above_valence_edge_in_hse06_ev": 1.39, "below_conduction_edge_in_hse06_ev": 4.46, "above_valence_edge_in_r2scan_ev": 0.34, "notes_on_hse06": ["Here a carrier lies mainly on the film's atoms beyond the defect's first neighbours at charge 0, in a trap that the film has anyway or that the defect made."]}, {"charges": "0/−1", "above_valence_edge_in_hse06_ev": 1.24, "below_conduction_edge_in_hse06_ev": 4.61, "above_valence_edge_in_r2scan_ev": 0.55, "notes_on_hse06": ["Here a carrier lies mainly on the film's atoms beyond the defect's first neighbours at charge 0, in a trap that the film has anyway or that the defect made."]}, {"charges": "−1/−2", "above_valence_edge_in_hse06_ev": 4.99, "below_conduction_edge_in_hse06_ev": 0.86, "above_valence_edge_in_r2scan_ev": 4.14}, {"charges": "+1/−1", "above_valence_edge_in_hse06_ev": 1.32, "below_conduction_edge_in_hse06_ev": 4.54, "above_valence_edge_in_r2scan_ev": 0.44}], "vertical_levels": [{"from_charge": "+1", "to_charge": "0", "above_valence_edge_in_hse06_ev": 5.65, "below_conduction_edge_in_hse06_ev": 0.2}, {"from_charge": "−2", "to_charge": "−1", "above_valence_edge_in_hse06_ev": 3.25, "below_conduction_edge_in_hse06_ev": 2.6}], "states_in_hse06": [{"charge": "+1", "unpaired_electrons": 0, "lowest_of_the_charges_tried_at_fermi_levels": "below 1.32 eV", "formation_energy_in_r2scan_ev": 7.9, "correction_included_in_hse06_ev": 0.11, "bonds_of_the_added_Bi": "O at 2.14, O at 2.22, O at 2.33, O at 2.47 Å", "new_bonds_between_anions": ["O21–O45 at 1.48 Å"], "other_minima": [{"uncorrected_energy_over_this_in_hse06_ev": 0.34, "unpaired_electrons": 2, "carriers": "some trapped elsewhere in the film"}, {"uncorrected_energy_over_this_in_hse06_ev": 0.59, "unpaired_electrons": 0}], "unpaired_electrons_tried_in_either_method": [0, 2], "starts": {"HSE06": 3, "r²SCAN": 16}, "largest_force_ev_per_angstrom": 0.022, "relaxed_positions_of_atoms_that_moved_over_0.15_angstrom": {"Hf5": [11.02, 4.22, 5.42], "Hf10": [8.47, 10.21, 6.03], "Hf11": [11.39, 2.45, 1.99], "Hf14": [6.25, 4.42, 4.75], "Hf16": [9.1, 4.58, 8.83], "O19": [7.17, 2.75, 5.3], "O21": [10.09, 3.19, 11.93], "O22": [4.24, 2.16, 2.18], "O23": [4.03, 2.18, 4.88], "O24": [8.32, 10.54, 4.08], "O27": [5.48, 7.74, 3.9], "O28": [8.98, 7.81, 5.99], "O30": [2.59, 2.77, 10.84], "O32": [10.43, 10.35, 6.36], "O35": [0.81, 4.29, 1.02], "O38": [9.67, 2.81, 5.33], "O39": [3.86, 8.67, 7.4], "O40": [4.71, 1.28, 10.7], "O41": [1.89, 6.63, 7.49], "O42": [6.49, 2.31, 0.78], "O43": [1.81, 2.39, 3.03], "O45": [9.21, 2.38, 1.67], "O47": [8.33, 6.16, 8.01], "O48": [2.41, 0.72, 1.05], "O49": [6.52, 3.66, 2.74], "O52": [10.91, 0.73, 3.0], "O53": [6.3, 1.05, 3.28], "O58": [7.76, 5.65, 4.87], "O59": [9.86, 5.53, 10.42], "O61": [3.14, 5.41, 11.27], "O62": [4.29, 6.09, 8.12], "O63": [8.63, 0.69, 5.98], "O65": [6.14, 0.46, 6.5], "O66": [0.95, 8.76, 6.59], "O67": [3.11, -0.02, 3.46], "O73": [6.89, 1.31, 8.9], "O77": [1.01, 3.04, 5.84], "O78": [8.17, 5.77, 1.35], "O80": [10.33, 6.09, 4.5], "O81": [1.32, 4.61, 9.55], "O82": [10.81, 4.41, 7.54], "O85": [9.01, 8.81, 8.32], "O86": [10.87, 3.83, 3.32], "O87": [8.46, 3.04, 7.68], "O89": [2.94, 9.4, 9.59], "Si91": [8.42, 2.34, 6.25], "Si95": [5.85, 2.22, 2.28], "Si98": [9.23, 7.41, 7.56], "Si101": [2.02, 4.28, 10.94], "Si104": [8.86, 6.81, 4.64], "Si105": [8.82, 10.24, 9.08], "Bi108": [8.72, 0.91, 3.77]}}, {"charge": "0", "unpaired_electrons": 1, "carriers": "some trapped elsewhere in the film", "formation_energy_in_r2scan_ev": 8.23, "bonds_of_the_added_Bi": "O at 2.25, O at 2.29, O at 2.31, O at 2.44, O at 2.46 Å", "atoms_with_most_spin": [{"atom": "O59", "spin": 0.62, "from_the_added_atom_angstrom": 6.5, "bonds": "Si at 1.68, Hf at 2.15 Å"}, {"atom": "O21", "spin": 0.35, "from_the_added_atom_angstrom": 4.7, "bonds": "Hf at 2.13, Hf at 2.20, Hf at 2.25 Å"}], "unpaired_electrons_tried_in_either_method": [1], "starts": {"HSE06": 2, "r²SCAN": 22}, "largest_force_ev_per_angstrom": 0.02, "relaxed_positions_of_atoms_that_moved_over_0.15_angstrom": {"Hf2": [11.39, 11.13, 1.49], "Hf7": [7.05, 9.06, 3.5], "Hf11": [10.86, 2.65, 1.54], "Hf16": [9.36, 4.28, 9.14], "O19": [7.24, 2.53, 5.47], "O21": [9.98, 3.55, 11.18], "O22": [4.35, 1.91, 2.08], "O24": [8.36, 10.57, 4.12], "O28": [8.75, 7.32, 6.16], "O43": [2.15, 2.49, 3.24], "O45": [8.92, 2.49, 2.01], "O47": [8.62, 5.93, 8.4], "O51": [9.62, 10.32, 1.39], "O52": [10.92, 0.96, 2.79], "O53": [6.47, 1.01, 3.22], "O54": [7.13, 9.41, 1.6], "O55": [10.65, 6.69, 1.75], "O58": [7.69, 5.35, 4.7], "O59": [10.09, 5.68, 10.61], "O63": [8.83, 0.64, 6.33], "O65": [6.34, 0.08, 6.39], "O67": [3.11, 0.01, 3.47], "O70": [11.23, 1.06, 0.24], "O75": [7.64, 10.65, 8.11], "O79": [8.48, 7.68, 3.65], "O84": [8.97, 8.03, 0.24], "O88": [1.22, 10.18, 2.36], "Si95": [5.92, 2.11, 2.18], "Si102": [9.4, 6.58, 0.77], "Si104": [8.79, 6.54, 4.72], "Si106": [8.43, 9.48, 0.69], "Bi108": [8.85, 1.08, 3.76]}}, {"charge": "−1", "unpaired_electrons": 0, "carriers": "on or beside the defect", "lowest_of_the_charges_tried_at_fermi_levels": "above 1.32 eV and below 4.99 eV", "formation_energy_in_r2scan_ev": 8.79, "correction_included_in_hse06_ev": 0.17, "bonds_of_the_added_Bi": "O at 2.17, O at 2.26, O at 2.38, O at 2.40, O at 2.47 Å", "unpaired_electrons_tried_in_either_method": [0, 2], "starts": {"HSE06": 1, "r²SCAN": 22}, "largest_force_ev_per_angstrom": 0.041, "relaxed_positions_of_atoms_that_moved_over_0.15_angstrom": {"Hf2": [11.4, 11.14, 1.5], "Hf7": [7.04, 9.07, 3.53], "Hf11": [10.8, 2.65, 1.5], "O19": [7.29, 2.58, 5.54], "O20": [8.14, 10.14, 10.59], "O21": [9.9, 3.34, 11.21], "O22": [4.39, 1.86, 2.1], "O24": [8.36, 10.53, 4.17], "O45": [8.9, 2.53, 2.18], "O51": [9.6, 10.41, 1.42], "O52": [10.93, 0.97, 2.78], "O53": [6.5, 1.03, 3.28], "O54": [7.1, 9.52, 1.65], "O58": [7.71, 5.38, 4.75], "O63": [8.83, 0.63, 6.39], "O70": [11.27, 1.05, 0.24], "O75": [7.65, 10.68, 8.14], "O79": [8.46, 7.68, 3.62], "O84": [8.94, 8.11, 0.32], "Si106": [8.4, 9.55, 0.74], "Bi108": [8.92, 1.09, 3.81]}}, {"charge": "−2", "unpaired_electrons": 1, "carriers": "on or beside the defect", "lowest_of_the_charges_tried_at_fermi_levels": "above 4.99 eV", "formation_energy_in_r2scan_ev": 12.92, "correction_included_in_hse06_ev": 0.66, "bonds_of_the_added_Bi": "O at 2.25, O at 2.30, O at 2.34, O at 2.42 Å", "atoms_with_most_spin": [{"atom": "Bi108", "spin": 0.64}], "unpaired_electrons_tried_in_either_method": [1], "starts": {"HSE06": 1, "r²SCAN": 19}, "largest_force_ev_per_angstrom": 0.039, "relaxed_positions_of_atoms_that_moved_over_0.15_angstrom": {"Hf2": [11.51, 11.17, 1.47], "Hf7": [7.06, 9.01, 3.56], "Hf10": [8.45, 10.43, 6.12], "Hf11": [10.78, 2.68, 1.5], "O19": [7.15, 2.5, 5.57], "O20": [8.25, 10.16, 10.64], "O21": [9.86, 3.29, 11.14], "O22": [4.26, 2.06, 2.01], "O24": [8.41, 10.42, 4.19], "O28": [8.81, 7.4, 6.13], "O30": [2.53, 2.82, 10.78], "O38": [9.68, 2.78, 5.41], "O42": [6.51, 2.23, 0.69], "O43": [2.11, 2.48, 3.25], "O44": [0.62, 8.2, 9.21], "O45": [8.93, 2.74, 2.23], "O51": [9.78, 10.26, 1.43], "O52": [10.95, 0.98, 2.7], "O53": [6.29, 1.07, 3.22], "O54": [7.22, 9.5, 1.69], "O58": [7.72, 5.33, 4.77], "O63": [8.83, 0.63, 6.51], "O65": [6.37, 0.05, 6.46], "O67": [3.16, 0.04, 3.47], "O70": [11.27, 1.06, 0.19], "O75": [7.65, 10.58, 8.18], "O78": [8.29, 5.73, 1.29], "O79": [8.44, 7.59, 3.61], "O84": [8.97, 8.07, 0.25], "O88": [1.29, 10.2, 2.36], "Si95": [5.84, 2.21, 2.18], "Si104": [8.79, 6.53, 4.74], "Si106": [8.51, 9.5, 0.75], "Si107": [2.2, 10.36, 3.66], "Bi108": [8.7, 0.76, 3.27]}}]}